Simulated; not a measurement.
{"formula": "GaNbO4", "space_group": "P2/c", "property": "refractive index and optical absorption", "method": {"name": "r²SCAN by independent particles, moved to HSE06's gap, without excitons, local fields, phonons or spin–orbit coupling", "program": "dft", "known_error": "In our tests on 54 crystals with direct gaps over 1.2 eV, it missed the refractive index measured below the gap by 3% on average, while Abbe numbers were about a quarter too high, and absorption near the edge was often only half the measured."}, "notes": ["The onsets share the error of HSE06's gap. In our tests on 35 oxides of early transition metals to which it gave over 4 eV, HSE06's gap was always wider than the measured one, mostly an edge of absorption, by 1.0 eV on average.", "Coordinates of k are in the reciprocal axes of the conventional cell.", "The remaining notes are on the crystal's structure and ground state.", "In a wide-gap oxide of Ti, V, Nb, Ta, Mo or W, the gap in r²SCAN is typically 0 to 15% below the measured edge of absorption, by our tests."], "structure": {"cell": {"a": 4.612, "b": 5.575, "c": 4.95, "beta": 90.89}, "sites": [["Ga", "2e", 0, 0.1657, 0.25], ["Nb", "2f", 0.5, 0.6849, 0.25], ["O", "4g", 0.2287, 0.1135, 0.9224], ["O", "4g", 0.2717, 0.3862, 0.4205]], "relaxed_in": "r²SCAN", "starting_structure": "a calculated one from the Alexandria database"}, "values": {"refractive_index_at_long_wavelengths": 2.18, "electronic_permittivity": 4.76, "refractive_index_at_589_nm": 2.24, "refractive_index_at_589_nm_by_polarisation": {"along b": 2.16, "at 19° from a": 2.25, "at 18° from c": 2.3}, "birefringence_at_long_wavelengths": 0.122, "birefringence_at_589_nm": 0.133, "abbe_number": 29, "onset_of_direct_absorption_at_1_per_μm_eV": 4.84, "onset_above_band_gap_eV": 0.16, "onset_of_direct_absorption_at_10_per_μm_eV": 5.11, "direct_absorption_at_589_nm_per_μm": 0, "efficiency_of_an_ideal_solar_cell_0.5_μm_thick_by_direct_absorption_percent": 0.0}, "ground_state": {"method": "r²SCAN", "program": "dft", "energy_above_hull_meV_per_atom": 0, "magnetic_order": "none"}, "notes_on_the_results": {"notes": ["Every transition is moved up by 1.08 eV, which makes the least direct gap 4.80 eV, as in HSE06. The band gap in HSE06 is 4.67 eV, and without phonons nothing is absorbed between the two.", "The transition across r²SCAN's least direct gap, at the zone-boundary point k = (0, 0.5, 0), is weak: its Kane energy 2|p|²/m is 0.83 eV, as a mean over polarisations. The first transition at that point whose mean Kane energy is 1 eV or more lies 0.78 eV higher.", "Some polarisation reaches 1 per μm at 4.80 eV, and at 4.96 eV all of them do, a spread of 0.16 eV. The first polarisation lies at 12° from c and the last along b, 90° apart.", "Up to 12 eV, the mean ε₂, smoothed, has peaks of 8.2 at 6.2 eV and 5.5 at 10.2 eV."]}, "run_times": {"this_property": ["HSE06 single point with band energies (12 atoms, 48 k-points, bands at 9 k-points): 14 s on 16 vCPUs (AMD EPYC).", "r²SCAN single point with independent-particle optics, 2 runs (12 atoms, 150 k-points): 14 s (1 k-point for the optics, 30 empty bands) and 6.5 min (41 empty bands) on 4 vCPUs (AMD EPYC).", "Together these used 31 vCPU-minutes."]}}